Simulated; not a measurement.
{"formula": "Bi6Ti3RuO18", "space_group": "P1", "property": "surface energy and work function", "of": {"face": "(1 0 -1)", "terminations": ["O, with O at 0.43 Å, Bi at 0.53 Å, half a plane of O at 0.87 Å and Ti at 1.00 Å beneath it as cut", "half a plane of O, with Bi at 1.10 Å beneath it as cut"]}, "method": {"name": "r²SCAN on a slab", "program": "dft", "known_error": "In our r²SCAN tests on four faces of Fe and Ni, work functions were 0.25 to 1.0 eV too low, and Fe's mean surface energy matched measurement; other magnets' are untested."}, "notes": ["The slab was started in the crystal's magnetic order, and no other was tried at the face.", "The surface stress is rough: in our test on one face of a metal, it went from 0.8 to 1.9 N/m with the mesh and the thickness.", "The moments are sizes, for each element's outermost atoms, however deep those lie. Each is within a sphere whose radius is about 0.4 of its atom's shortest bond, so a change in that bond at the face changes the value by that alone.", "The cut isn't flat, but goes round some atoms.", "The slab's two sides differ, so its energy and stress are their means, and any pair of numbers is in the order of the terminations.", "The slab is bare and stoichiometric. A learned potential (PET-OMat) chose its cut and starting positions, from which r²SCAN relaxed it, with its middle held. A reconstruction may have been missed, and no other thickness was tried.", "The values leave out spin–orbit coupling.", "The remaining notes are on the crystal's structure and ground state.", "Without a U, r²SCAN can turn an insulating oxide or halide with moments into a metal.", "The magnetic orders were compared without spin–orbit coupling, which is strong on Ru, and can change which is lowest.", "r²SCAN can give a metal moments that are too large, or that the real one lacks, and can choose the wrong order."], "caution": "Some of these results are doubtful; see the notes after them.", "values": {"mean_surface_energy_J_per_m2": 0.84, "work_function_eV": null, "mean_tensile_surface_stress_averaged_over_directions_N_per_m": -0.4, "outer_atoms_move_out_from_slab_middle_A": [{"O": -0.32}, {"O": -0.58}], "moment_within_spheres_of_topmost_atoms_μB": [{"Ru": 0.78}, {"Ru": 0.9}], "their_moment_within_spheres_in_the_crystal_μB": [{"Ru": 1.01}, {"Ru": 1.01}]}, "structure": {"cell": {"a": 5.343, "b": 5.392, "c": 12.88, "alpha": 89.89, "beta": 101.98, "gamma": 90.22}, "sites": [["Bi", "1a", 0, 0, 0], ["Bi", "1a", 0.0694, 0.4859, 0.2073], ["Bi", "1a", 0.2818, 0.4958, 0.6076], ["Bi", "1a", 0.4685, 0.5082, 0.0013], ["Bi", "1a", 0.6073, 0.9983, 0.2054], ["Bi", "1a", 0.7747, 0.0061, 0.6096], ["Ti", "1a", 0.1963, 0.0403, 0.4223], ["Ti", "1a", 0.3633, 0.0483, 0.7762], ["Ti", "1a", 0.868, 0.5512, 0.7774], ["Ru", "1a", 0.6903, 0.5562, 0.4262], ["O", "1a", 0.0459, 0.0834, 0.2821], ["O", "1a", 0.0603, 0.2828, 0.7279], ["O", "1a", 0.1221, 0.7813, 0.7272], ["O", "1a", 0.2744, 0.2668, 0.1001], ["O", "1a", 0.2884, 0.7663, 0.0989], ["O", "1a", 0.3452, 0.0927, 0.5829], ["O", "1a", 0.3855, 0.044, 0.9131], ["O", "1a", 0.3937, 0.3728, 0.4111], ["O", "1a", 0.4822, 0.8611, 0.4094], ["O", "1a", 0.5563, 0.3621, 0.7569], ["O", "1a", 0.6572, 0.8622, 0.7578], ["O", "1a", 0.6908, 0.5903, 0.583], ["O", "1a", 0.69, 0.5585, 0.2824], ["O", "1a", 0.7729, 0.2703, 0.0999], ["O", "1a", 0.7873, 0.7678, 0.1009], ["O", "1a", 0.9176, 0.2953, 0.463], ["O", "1a", 0.9903, 0.7827, 0.4567], ["O", "1a", 0.9795, 0.5517, 0.9142]], "relaxed_in": "r²SCAN", "starting_structure": "a guess, made by putting other elements into another crystal's structure, and relaxing or resizing it with learned potentials", "slab": {"atoms": 56, "thickness_A": 10.5, "surface_cell": {"a": 5.39, "b": 12.88, "gamma": 90.0}}}, "ground_state": {"method": "r²SCAN", "program": "dft", "energy_above_hull_meV_per_atom": 6, "magnetic_order": "ferromagnetic", "kind_of_order_is_decided_in_this_method": false}, "notes_on_the_results": {"notes": ["The crystal has next to no gap, but the slab has one of 0.21 eV, and its Fermi level is taken at the middle of that. So its levels are unreliable, and aren't given as values.", "Relaxing moves O atoms by up to 1.9 Å, so the values are of a face that has rearranged, and may no longer end as it was cut.", "The cut breaks 8.6 Bi–O (2.27 to 2.50 Å), 4.3 Ti–O (1.92 to 2.10 Å) and 1.4 Ru–O (1.97 Å) bonds per nm², besides 5.8 Bi–O (2.80 to 2.93 Å) contacts, for the two new faces together.", "Another cut of this face gives 0.88 J/m², as the mean of its two sides.", "The remaining notes are on the crystal's structure and ground state.", "The magnetic order is undecided, since the lowest states are too close to rank with confidence.", "The ground state's Fermi level lies about 1.4 eV below a gap of about 1.0 eV, with 4 holes between them for every 28 atoms."]}, "run_times": {"this_property": ["The learned potential PET-OMat, first guess at the structure, which DFT may not use (28 atoms): 10 s on 4 vCPUs (Intel Xeon).", "The learned potential PET-OMat, screening and relaxations of candidate slabs, 4 runs: from 84 s (at most 96 atoms, 1 face) to 8.3 min (at most 96 atoms, 13 faces) on 16 vCPUs, summing to 17 min.", "r²SCAN relaxation in a fixed cell, 6 runs (56 atoms, spin-polarised, cell with vacuum): from 3.0 min (21 k-points, 9 steps) to 16 min (21 k-points, 15 steps) on 16 vCPUs, summing to 52 min.", "r²SCAN single point, 6 runs (spin-polarised): from 4.1 min (56 atoms, 66 k-points, cell with vacuum) to 11 min (56 atoms, 55 k-points, cell with vacuum) on 16 vCPUs, summing to 45 min.", "r²SCAN single point (56 atoms, 396 k-points, spin-polarised): 10 min on 32 vCPUs (Intel Xeon).", "r²SCAN single point with band energies, 3 runs (56 atoms, bands at 22 k-points, spin-polarised, cell with vacuum): from 7.2 min (66 k-points) to 9.2 min (55 k-points) on 16 vCPUs (Intel Xeon), summing to 25 min.", "Together these used 43 vCPU-hours.", "These runs were for 4 cuts of its faces together."]}}